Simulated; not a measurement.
{"formula": "Ca(H2PO2)2", "space_group": "C2/c", "property": "band gap under pressure", "method": {"name": "r²SCAN+rVV10, from cells of slightly less and more volume with the shape and atoms relaxed, at 0 K", "program": "dft", "known_error": "In our tests of r²SCAN on nine mostly stiff crystals without moments, the gap's dE/d ln V was on average 1.0 eV from the measured one and its dE/dP 7 meV per GPa, though a soft crystal's error per GPa can be many times that."}, "notes": ["Its molecules, chains or layers are only weakly bound to one another, so the modulus, and any slope per GPa, is rough.", "The remaining notes are on the crystal's structure and ground state.", "The gap in r²SCAN+rVV10 is typically 20 to 30% too narrow, by our tests."], "structure": {"cell": {"a": 14.968, "b": 5.665, "c": 6.483, "beta": 102.4}, "sites": [["Ca", "4e", 0, 0.1712, 0.25], ["H", "8f", 0.1735, 0.2211, 0.9357], ["H", "8f", 0.2239, 0.3104, 0.6473], ["P", "8f", 0.1439, 0.3113, 0.7296], ["O", "8f", 0.0768, 0.1326, 0.6075], ["O", "8f", 0.1114, 0.439, 0.2406]], "relaxed_in": "r²SCAN+rVV10", "starting_structure": "a calculated one from the Materials Project"}, "values": {"gap_slope_with_pressure_meV_per_GPa": -210, "gap_slope_with_log_volume_eV": 4.14, "least_direct_gap_slope_with_log_volume_eV": 4.3, "hydrostatic_bulk_modulus_GPa": 19.7}, "ground_state": {"method": "r²SCAN+rVV10", "program": "dft", "energy_above_hull_meV_per_atom": 52, "band_gap_eV": 6.04, "magnetic_order": "none"}, "notes_on_the_results": {"notes": ["With 2% less and more volume (steps of 0.02 in ln V), and the shape and atoms relaxed, the pressure changes by +0.44 and −0.35 GPa, which is a bulk modulus of 19.7 GPa. Each 1% of volume changes a by 0.73%, b by 0.05% and c by 0.31%, and the angles too.", "The r²SCAN+rVV10 gap changes by −80 meV when squeezed and by +85 meV when stretched, so dE/d ln V is 4.14 eV and dE/dP is −210.4 meV per GPa.", "The least direct gap changes by −84 meV when squeezed and by +87 meV when stretched, so its dE/d ln V is 4.30 eV and its dE/dP is −218.3 meV per GPa."]}, "run_times": {"this_property": ["r²SCAN+rVV10 relaxation in a fixed cell, 9 runs (22 atoms, 162 k-points): from 7 s (1 step) to 24 s (8 steps) on 16 vCPUs (AMD EPYC), summing to 2.4 min.", "r²SCAN+rVV10 single point with band energies, 3 runs (22 atoms, bands at 59 k-points): from 7 s (48 k-points) to 9 s (36 k-points) on 16 vCPUs (AMD EPYC), summing to 24 s.", "Together these used 45 vCPU-minutes."]}}